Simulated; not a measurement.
{"formula": "C", "space_group": "Fd-3m", "property": "the gap in a hybrid that is tuned to an exact condition in this crystal", "method": {"name": "an optimally tuned hybrid, starting from the crystal as relaxed in r²SCAN", "program": "Our DFT code; Quantum ESPRESSO 7.5 and the patched development version 8.0dev_s227 for the tuning; Wannier90 4.0.3", "run_in": "an optimally tuned hybrid", "in_general": "It is a PBE-based variant of Wing et al.'s hybrid (arXiv:2012.03278). Exact exchange has a share 1/ε∞ at long range. At short range it is tuned until removing an electron from a valence Wannier function costs its level's depth. Elements beyond Ni bring spin–orbit coupling. On 16 simple solids' measured cells, ours missed measured gaps by 0.13 eV on average, 0.4 at worst, allowing for omitted zero-point motion. Quantum ESPRESSO gives the energies, Wannier90 the function, pydefect the images' term and our DFT code the bands. Our own scripts find the share and the function's level and spread, and take spin–orbit coupling and off-mesh edges from a simpler hybrid.", "caveats": ["With r²SCAN's permittivity in place of a hybrid's, this version's gaps lay 0.1 eV under the published method's on average in 16 solids, and 0.3 eV under at most."]}, "notes": ["The crystal as relaxed in r²SCAN was calculated, with no atom moved, in a hybrid based on PBE whose share of exact exchange changes smoothly with the distance between electrons, from one value to another, and is half-way at 1.3 Å. That distance, set by a range parameter of 0.2 per bohr, is held fixed. Quantum ESPRESSO and Wannier90 tuned the share, and our DFT code gave the bands."], "values": {"band_gap_by_the_optimally_tuned_hybrid_in_eV": 5.85, "excess_of_the_least_direct_gap_over_the_band_gap_by_the_optimally_tuned_hybrid_in_eV": 1.71, "tuned_share_of_exact_exchange_at_short_range_in_%": 29.2, "spread_of_the_Wannier_function_that_it's_tuned_on_in_Å²": 0.8}, "structure": {"origin_choice": 2, "cell": {"a": 3.56}, "sites": [["C", "8a", 0.125, 0.125, 0.125]], "relaxed_in": "r²SCAN", "starting_structure": "a measured one from the Crystallography Open Database"}, "notes_on_the_results": {"notes": ["At long range the share is 17.3%, the inverse of the electronic permittivity, which by perturbation theory in r²SCAN is 5.78.", "The share at short range was tuned on a Wannier function of the topmost isolated valence bands (2 per formula unit), the one whose mean level was highest in a first trial. Its centre is 0.77 Å from C and 0.77 Å from another C, and its spread is 0.80 Å².", "In exact theory, taking an electron out of the highest filled level costs just that level's depth. A solid's bands are too spread out to show whether a hybrid obeys this, so it is asked of the function. In a cell of 78 atoms, with 0.47 eV added for the hole's periodic images, taking the electron out cost 0.10 eV more than the depth at a share of 27%, and 0.08 eV less than the depth at a share of 31%. A straight line through those gives the tuned share, 29.2%. An error of a tenth in the images' term would move that by 1.1 points.", "Band gap in the tuned hybrid, without spin–orbit coupling: 5.85 eV, indirect, from Γ to a point near k = (0.72, 0, 0). The least direct gap is 7.56 eV, at Γ. Here k is in the reciprocal axes of the conventional cell."]}, "run_times": {"this_calculation": ["Our DFT code, r²SCAN DFPT permittivity and Born charges with their ground state (2 atoms, 9×9×9 k-mesh, 10×10×10 k-mesh for the field's response in a reduced basis): 5 s on 4 vCPUs (Intel Xeon).", "pydefect, image-charge correction: 3 s on 4 vCPUs (AMD EPYC).", "Our DFT code, PBE-based global hybrid single point with band energies (2 atoms, 432 k-points, bands at 2 k-points): 2 s on 16 vCPUs (Intel Xeon).", "Our DFT code, range-separated hybrid single point (2 atoms, 432 k-points): 3 s on 16 vCPUs (Intel Xeon)."]}}